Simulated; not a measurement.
{"material": "VNi₂Ga on GaN(10-10)", "family": "contacts to nitride semiconductors", "design": {"semiconductor": "GaN", "face": "(10-10)", "contact": "VNi2Ga"}, "name": "VNi₂Ga on GaN(10-10)", "semiconductor": "GaN", "semiconductor_face": "(10-10)", "contact": "VNi2Ga", "contact_structure": "relaxed from COD 1522462", "contact_space_group": "Fm-3m", "spin": "none, so any magnetic order is left out", "terminating_element": null, "segregated_element": null, "method": "Periodic cells of alternating semiconductor and contact, each with two interfaces and its own orientation of the contact, which takes the strain. The learned potential PET-MAD chose each cell's endings and arrangement. Our DFT code then relaxed all but the semiconductor's middle in r²SCAN (PAW, 480 eV). A barrier joins r²SCAN's Fermi level to the bulk's HSE06 band edges through the electrostatic potential in that middle, with spin–orbit coupling in the valence edge. It and the interface energy are means of the cell's two interfaces. The interface energy is against the bulk semiconductor and the strained contact, whose strain energy is the learned potential's, at the chemical potentials given, which are in the middle of any range that is left free, and against the pure element for any added atoms. That with no reservoir has each cell at the potentials that favour it least, of those that the two crystals allow. A relaxation has settled once its forces are under 0.12 eV/Å and the next step promises under 0.03 eV, or once they are under 0.35 eV/Å and two steps have gained under 0.03 eV.", "check_against_measurements": {"summary": "This method failed its comparison with measurements on such contacts. Against published electron barriers of 13 contacts on GaN and AlN, it was 1.16 eV off (root mean square), though studies of n-type and p-type layers differ by more than that among themselves. Within one study, the difference between two contacts was 1.00 eV off, which is worse than the 0.42 eV of predicting none. AlGaN₂, BN, most compounds and interface energies are unchecked. That comparison came before the search was made to favour stoichiometric faces, and a rerun of most of its cases was still worse than predicting none. The calculated gaps of GaN and AlN are 3.15 and 5.61 eV, against a measured 3.43 (Liu et al., MRS Proceedings) and 6.02 (Physical Review B 82, 075208, 2010). So these values are this method's, and aren't known to be a real contact's.", "properties": {}}, "notes": ["every interface is clean and at 0 K; the search lets the outer 3 to 4 Å of each crystal mix, which for a reactive metal can take up most or all of the contact, as that may be only 11 Å thick", "the search is short and can miss the lowest arrangement, and the barriers have no image lowering or band bending", "the k-mesh is shifted to leave out the zone's centre, so states at a band's very edge aren't sampled; a negative barrier means that the Fermi level lies in the band, and its size is rough", "VASP supplied the band edges' small steps from the k-mesh to the true extrema, and the spin–orbit shift", "in choosing the cells, any more or less N than a stoichiometric face has was priced at whichever end of the semiconductor's range of chemical potentials favours it least"], "caution": "Some of these results are doubtful; see the notes after them.", "electron_barrier_eV": 0.93, "hole_barrier_eV": 2.23, "hse06_band_gap_eV": 3.15, "interface_energy_J_per_m2": 1.56, "interface_energy_with_no_reservoir_J_per_m2": 1.78, "values_are": "means over the cells", "cells_without_a_result": 0, "barrier_standard_error_eV": 0.27, "barrier_standard_error_is": "from the 0.27 eV by which such a contact's cells usually scatter", "chemical_potentials_against_the_elements_eV": {"Ga": -0.41, "N": -0.9, "V": -0.41, "Ni": -0.2}, "cells": [{"contact_face": "(100)", "contact_strains_percent": [6.7, -5.8], "area_angstrom2": 66.2, "formula": "Ga83N64Ni33V17", "electron_barrier_eV": 0.93, "hole_barrier_eV": 2.23, "interface_energy_J_per_m2": 1.56, "rough_electron_barriers_at_the_semiconductors_upper_and_lower_faces_from_the_field_in_its_middle_eV": [1.07, 0.78], "k_mesh": [4, 4, 1], "largest_force_eV_per_angstrom": 0.072, "relaxation_settled": true, "thickest_mixed_layer_angstrom": 2.0, "contact_atoms": 69, "contact_atoms_over_3.6_angstrom_from_the_semiconductors": 46, "structure_from_the_learned_potential": {"lattice_angstrom": [[3.188, 5.194, 0.0], [-9.565, 5.194, 0.0], [-0.29, -2.899, 35.489]], "species": ["V", "Ga", "V", "Ga", "V", "V", "Ga", "Ga", "Ni", "Ni", "Ni", "Ni", "Ni", "Ni", "Ni", "Ni", "Ga", "Ga", "Ga", "Ga", "V", "V", "Ga", "Ga", "N", "Ga", "N", "N", "V", "N", "N", "N", "Ga", "Ga", "Ga", "N", "Ga", "N", "Ga", "Ga", "N", "N", "N", "N", "Ga", "Ga", "N", "N", "N", "N", "Ga", "Ga", "Ga", "Ga", "Ga", "N", "Ga", "N", "Ga", "N", "Ga", "N", "Ga", "N", "Ga", "N", "Ga", "N", "Ga", "N", "Ga", "N", "Ga", "N", "Ga", "N", "Ga", "N", "Ga", "N", "Ga", "N", "Ga", "N", "Ga", "N", "Ga", "N", "Ga", "N", "Ga", "N", "Ga", "N", "Ga", "N", "Ga", "N", "Ga", "N", "Ga", "N", "Ga", "N", "Ga", "N", "Ga", "N", "Ga", "N", "Ga", "N", "Ga", "N", "Ga", "N", "Ga", "N", "Ga", "Ga", "Ga", "Ga", "N", "N", "N", "N", "N", "N", "Ga", "Ga", "Ga", "N", "N", "Ga", "Ga", "Ga", "N", "N", "Ga", "N", "Ga", "N", "N", "N", "N", "Ga", "N", "Ga", "Ga", "Ga", "V", "Ga", "Ga", "V", "Ni", "Ga", "Ga", "Ni", "Ni", "Ni", "Ni", "Ni", "Ni", "Ni", "Ni", "Ga", "Ga", "V", "Ga", "V", "V", "Ga", "V", "Ni", "Ni", "Ni", "Ni", "Ni", "Ni", "Ni", "Ni", "V", "V", "V", "V", "Ga", "Ga", "Ga", "Ga", "Ni", "Ni", "Ni", "Ni", "Ni", "Ni", "Ni", "Ni"], "cartesian_positions_angstrom": [[-3.538, 4.979, -14.934], [-1.226, 3.556, -14.956], [-4.275, 9.13, -14.923], [-1.801, 7.692, -15.048], [0.554, 6.287, -14.882], [1.338, 2.192, -14.673], [2.874, 5.032, -14.697], [-5.889, 6.167, -14.614], [-3.692, 7.137, -13.801], [-6.084, 8.267, -13.513], [0.637, 4.164, -13.551], [-3.201, 3.102, -13.422], [-0.584, 1.811, -13.341], [-5.605, 4.126, -13.352], [-1.53, 5.632, -13.621], [-7.93, 5.373, -12.871], [-3.616, 5.357, -12.29], [0.439, 6.2, -12.223], [-7.968, 7.67, -12.009], [-1.312, 3.613, -12.031], [-4.399, 8.366, -11.917], [-1.854, 7.564, -11.825], [-7.994, 5.297, -10.358], [1.588, 5.215, -10.249], [1.598, 3.24, -10.164], [-4.815, 5.156, -10.188], [-4.78, 8.416, -10.098], [-4.802, 3.121, -10.094], [-1.599, 5.432, -9.985], [-1.556, 3.535, -10.044], [-0.022, 0.667, -9.288], [-6.387, 5.808, -9.261], [-6.4, 7.772, -9.232], [0.02, 2.629, -9.218], [-3.132, 2.668, -9.196], [-0.019, 5.889, -9.116], [-3.234, 7.78, -9.133], [-3.184, 5.808, -9.092], [-6.377, 10.387, -7.42], [-6.387, 5.199, -7.385], [-6.38, 8.424, -7.402], [0.002, 3.231, -7.372], [-3.18, 3.23, -7.352], [-3.19, 8.432, -7.346], [0.001, 5.18, -7.288], [-3.19, 5.172, -7.25], [-7.981, 5.831, -6.476], [1.613, 5.824, -6.449], [-4.804, 5.834, -6.437], [-1.59, 5.833, -6.398], [-7.965, 7.789, -6.446], [-4.802, 7.796, -6.432], [-1.58, 2.582, -6.428], [-1.592, 7.783, -6.421], [-1.592, 5.188, -4.562], [-1.594, 3.234, -4.606], [1.603, 5.192, -4.591], [1.595, 3.234, -4.615], [-4.791, 5.197, -4.582], [-4.782, 3.242, -4.605], [-7.973, 5.201, -4.608], [-4.785, 8.436, -4.61], [-3.188, 2.599, -3.682], [0.0, 5.836, -3.682], [0.0, 2.599, -3.682], [0.0, 0.642, -3.682], [-3.188, 7.792, -3.682], [-3.188, 5.836, -3.682], [-6.377, 7.792, -3.682], [-6.377, 5.836, -3.682], [0.0, 5.196, -1.841], [0.0, 3.239, -1.841], [0.0, 0.002, -1.841], [-6.377, 8.433, -1.841], [-3.188, 5.196, -1.841], [-3.188, 3.239, -1.841], [-6.377, 5.196, -1.841], [-3.188, 8.433, -1.841], [-1.594, 2.599, -0.92], [1.594, 5.836, -0.92], [1.594, 2.599, -0.92], [-7.971, 5.836, -0.92], [-4.783, 2.599, -0.92], [-1.594, 5.836, -0.92], [-4.783, 7.792, -0.92], [-4.783, 5.836, -0.92], [1.594, 5.196, 0.92], [1.594, 3.239, 0.92], [-7.971, 5.196, 0.92], [-4.783, 8.433, 0.92], [-1.594, 5.196, 0.92], [-1.594, 3.239, 0.92], [-4.783, 5.196, 0.92], [-4.783, 3.239, 0.92], [0.0, 2.599, 1.841], [0.0, 0.642, 1.841], [-6.377, 7.792, 1.841], [-6.377, 5.836, 1.841], [-3.188, 2.599, 1.841], [0.0, 5.836, 1.841], [-3.188, 7.792, 1.841], [-3.188, 5.836, 1.841], [0.0, 0.002, 3.682], [-6.377, 8.433, 3.682], [-6.377, 5.196, 3.682], [-3.188, 8.433, 3.682], [0.0, 5.196, 3.682], [0.0, 3.239, 3.682], [-3.188, 5.196, 3.682], [-3.188, 3.239, 3.682], [1.598, 2.6, 4.598], [-7.973, 5.837, 4.607], [-4.786, 7.799, 4.595], [-4.785, 5.841, 4.595], [-1.594, 2.599, 4.589], [1.595, 5.835, 4.606], [-4.782, 2.6, 4.589], [-1.592, 5.836, 4.601], [-4.798, 5.199, 6.416], [-1.592, 5.193, 6.426], [1.605, 5.19, 6.43], [-7.967, 5.205, 6.439], [-4.783, 3.24, 6.435], [-1.595, 3.238, 6.439], [-4.79, 8.444, 6.443], [1.603, 3.237, 6.453], [-3.196, 5.837, 7.325], [0.01, 5.835, 7.359], [-3.197, 7.796, 7.332], [0.0, 2.592, 7.339], [-3.189, 2.595, 7.339], [-6.376, 5.85, 7.365], [-0.001, 0.638, 7.376], [-6.364, 7.804, 7.385], [-3.257, 5.18, 9.124], [0.04, 5.187, 9.164], [0.011, 3.248, 9.173], [-3.192, 8.459, 9.164], [-6.35, 10.403, 9.209], [-3.216, 3.231, 9.194], [-6.364, 5.222, 9.201], [-6.361, 8.454, 9.266], [-4.766, 5.919, 10.052], [-1.628, 5.77, 10.011], [1.613, 5.933, 10.117], [-1.648, 7.807, 10.111], [-7.957, 5.842, 10.13], [-7.96, 7.803, 10.158], [-1.596, 2.754, 10.188], [-4.726, 7.881, 10.256], [-1.535, 5.201, 11.769], [-4.72, 5.686, 11.965], [-8.014, 4.992, 11.92], [1.452, 5.907, 11.963], [-5.906, 3.425, 12.198], [0.627, 3.476, 12.307], [-3.771, 2.293, 12.417], [-1.562, 2.972, 12.981], [-4.824, 7.891, 13.064], [-6.838, 9.477, 13.136], [-2.619, 6.473, 13.428], [0.494, 1.36, 13.534], [-4.004, 4.237, 13.669], [-6.438, 5.389, 13.629], [-0.216, 5.385, 13.776], [-6.906, 7.506, 14.58], [-6.124, 3.342, 14.817], [-8.474, 4.613, 14.875], [-1.328, 0.745, 14.922], [-4.521, 6.245, 14.826], [0.264, 3.389, 14.922], [-2.119, 4.638, 14.987], [-3.634, 2.191, 15.027], [0.806, 1.505, 16.183], [-5.057, 7.915, 16.419], [-4.216, 4.228, 16.23], [-0.157, 5.283, 16.411], [-1.573, 2.729, 16.416], [2.229, 3.914, 16.422], [-6.467, 5.56, 16.145], [-2.56, 6.663, 16.369], [-2.196, 4.686, 17.748], [-1.299, 0.773, 17.708], [-6.925, 7.147, 17.94], [-6.138, 3.581, 17.608], [0.323, 3.291, 17.868], [-8.465, 4.818, 17.681], [-4.571, 5.997, 17.818], [-3.707, 2.218, 17.691], [2.417, 4.023, 19.146], [-6.617, 5.224, 19.399], [-2.523, 6.83, 19.031], [-1.743, 2.698, 19.196], [-0.189, 5.384, 19.012], [0.586, 1.29, 19.394], [-4.824, 8.094, 19.075], [-4.291, 4.035, 19.234]]}, "structure_relaxed_in_r2scan": {"lattice_angstrom": [[3.188, 5.194, 0.0], [-9.565, 5.194, 0.0], [-0.272, -2.859, 35.379]], "species": ["V", "Ga", "V", "Ga", "V", "V", "Ga", "Ga", "Ni", "Ni", "Ni", "Ni", "Ni", "Ni", "Ni", "Ni", "Ga", "Ga", "Ga", "Ga", "V", "V", "Ga", "Ga", "N", "Ga", "N", "N", "V", "N", "N", "N", "Ga", "Ga", "Ga", "N", "Ga", "N", "Ga", "Ga", "N", "N", "N", "N", "Ga", "Ga", "N", "N", "N", "N", "Ga", "Ga", "Ga", "Ga", "Ga", "N", "Ga", "N", "Ga", "N", "Ga", "N", "Ga", "N", "Ga", "N", "Ga", "N", "Ga", "N", "Ga", "N", "Ga", "N", "Ga", "N", "Ga", "N", "Ga", "N", "Ga", "N", "Ga", "N", "Ga", "N", "Ga", "N", "Ga", "N", "Ga", "N", "Ga", "N", "Ga", "N", "Ga", "N", "Ga", "N", "Ga", "N", "Ga", "N", "Ga", "N", "Ga", "N", "Ga", "N", "Ga", "N", "Ga", "N", "Ga", "N", "Ga", "N", "Ga", "Ga", "Ga", "Ga", "N", "N", "N", "N", "N", "N", "Ga", "Ga", "Ga", "N", "N", "Ga", "Ga", "Ga", "N", "N", "Ga", "N", "Ga", "N", "N", "N", "N", "Ga", "N", "Ga", "Ga", "Ga", "V", "Ga", "Ga", "V", "Ni", "Ga", "Ga", "Ni", "Ni", "Ni", "Ni", "Ni", "Ni", "Ni", "Ni", "Ga", "Ga", "V", "Ga", "V", "V", "Ga", "V", "Ni", "Ni", "Ni", "Ni", "Ni", "Ni", "Ni", "Ni", "V", "V", "V", "V", "Ga", "Ga", "Ga", "Ga", "Ni", "Ni", "Ni", "Ni", "Ni", "Ni", "Ni", "Ni"], "cartesian_positions_angstrom": [[-3.539, 4.942, -14.909], [-1.174, 3.587, -14.907], [-4.29, 9.064, -14.891], [-1.8, 7.642, -14.984], [0.525, 6.24, -14.812], [1.328, 2.205, -14.641], [2.897, 4.996, -14.631], [-5.907, 6.153, -14.63], [-3.722, 7.092, -13.8], [-6.101, 8.222, -13.45], [0.676, 4.15, -13.48], [-3.208, 3.078, -13.423], [-0.661, 1.799, -13.351], [-5.591, 4.091, -13.327], [-1.552, 5.578, -13.521], [-7.859, 5.312, -12.84], [-3.677, 5.35, -12.286], [0.412, 6.199, -12.181], [-8.014, 7.601, -11.981], [-1.334, 3.615, -12.018], [-4.398, 8.318, -11.897], [-1.887, 7.563, -11.79], [-7.991, 5.306, -10.363], [1.569, 5.218, -10.249], [1.596, 3.242, -10.152], [-4.801, 5.155, -10.18], [-4.785, 8.431, -10.078], [-4.793, 3.117, -10.045], [-1.57, 5.552, -10.033], [-1.54, 3.568, -10.059], [-0.029, 0.684, -9.285], [-6.383, 5.817, -9.253], [-6.401, 7.778, -9.235], [0.002, 2.652, -9.228], [-3.093, 2.697, -9.202], [0.014, 5.922, -9.095], [-3.239, 7.783, -9.129], [-3.184, 5.824, -9.094], [-6.379, 10.399, -7.435], [-6.385, 5.204, -7.397], [-6.38, 8.436, -7.389], [0.002, 3.245, -7.359], [-3.174, 3.246, -7.333], [-3.19, 8.44, -7.324], [-0.002, 5.193, -7.303], [-3.18, 5.184, -7.274], [-7.98, 5.837, -6.473], [1.614, 5.832, -6.442], [-4.801, 5.842, -6.436], [-1.588, 5.843, -6.391], [-7.966, 7.795, -6.454], [-4.801, 7.801, -6.436], [-1.579, 2.59, -6.431], [-1.587, 7.794, -6.428], [-1.592, 5.19, -4.573], [-1.592, 3.236, -4.594], [1.602, 5.192, -4.601], [1.595, 3.235, -4.607], [-4.79, 5.199, -4.595], [-4.781, 3.245, -4.594], [-7.974, 5.203, -4.618], [-4.786, 8.438, -4.599], [-3.188, 2.599, -3.682], [0.0, 5.836, -3.682], [0.0, 2.599, -3.682], [0.0, 0.642, -3.682], [-3.188, 7.792, -3.682], [-3.188, 5.836, -3.682], [-6.377, 7.792, -3.682], [-6.377, 5.836, -3.682], [0.0, 5.196, -1.841], [0.0, 3.239, -1.841], [0.0, 0.002, -1.841], [-6.377, 8.433, -1.841], [-3.188, 5.196, -1.841], [-3.188, 3.239, -1.841], [-6.377, 5.196, -1.841], [-3.188, 8.433, -1.841], [-1.594, 2.599, -0.92], [1.594, 5.836, -0.92], [1.594, 2.599, -0.92], [-7.971, 5.836, -0.92], [-4.783, 2.599, -0.92], [-1.594, 5.836, -0.92], [-4.783, 7.792, -0.92], [-4.783, 5.836, -0.92], [1.594, 5.196, 0.92], [1.594, 3.239, 0.92], [-7.971, 5.196, 0.92], [-4.783, 8.433, 0.92], [-1.594, 5.196, 0.92], [-1.594, 3.239, 0.92], [-4.783, 5.196, 0.92], [-4.783, 3.239, 0.92], [0.0, 2.599, 1.841], [0.0, 0.642, 1.841], [-6.377, 7.792, 1.841], [-6.377, 5.836, 1.841], [-3.188, 2.599, 1.841], [0.0, 5.836, 1.841], [-3.188, 7.792, 1.841], [-3.188, 5.836, 1.841], [0.0, 0.002, 3.682], [-6.377, 8.433, 3.682], [-6.377, 5.196, 3.682], [-3.188, 8.433, 3.682], [0.0, 5.196, 3.682], [0.0, 3.239, 3.682], [-3.188, 5.196, 3.682], [-3.188, 3.239, 3.682], [1.598, 2.599, 4.608], [-7.971, 5.838, 4.599], [-4.786, 7.797, 4.604], [-4.786, 5.841, 4.587], [-1.594, 2.599, 4.601], [1.597, 5.837, 4.592], [-4.782, 2.599, 4.599], [-1.593, 5.837, 4.59], [-4.797, 5.199, 6.424], [-1.594, 5.195, 6.429], [1.609, 5.191, 6.429], [-7.963, 5.205, 6.446], [-4.781, 3.241, 6.432], [-1.593, 3.24, 6.438], [-4.789, 8.445, 6.439], [1.607, 3.238, 6.449], [-3.198, 5.841, 7.312], [0.012, 5.841, 7.323], [-3.195, 7.798, 7.346], [0.002, 2.594, 7.356], [-3.187, 2.598, 7.36], [-6.373, 5.856, 7.36], [0.003, 0.641, 7.362], [-6.362, 7.809, 7.401], [-3.258, 5.184, 9.133], [0.05, 5.197, 9.147], [0.024, 3.254, 9.174], [-3.193, 8.469, 9.155], [-6.345, 10.417, 9.216], [-3.213, 3.24, 9.198], [-6.359, 5.227, 9.215], [-6.352, 8.466, 9.258], [-4.763, 5.924, 10.065], [-1.622, 5.797, 9.95], [1.612, 5.946, 10.073], [-1.645, 7.811, 10.126], [-7.952, 5.855, 10.134], [-7.944, 7.818, 10.168], [-1.587, 2.776, 10.228], [-4.716, 7.888, 10.287], [-1.353, 5.266, 11.712], [-4.698, 5.627, 11.981], [-8.017, 4.951, 11.912], [1.312, 5.88, 11.898], [-5.917, 3.428, 12.206], [0.608, 3.451, 12.321], [-3.784, 2.338, 12.44], [-1.571, 2.977, 12.885], [-4.798, 7.849, 13.012], [-6.866, 9.448, 13.048], [-2.599, 6.424, 13.392], [0.499, 1.359, 13.491], [-4.087, 4.216, 13.746], [-6.462, 5.41, 13.626], [-0.277, 5.331, 13.828], [-6.915, 7.494, 14.602], [-6.163, 3.315, 14.8], [-8.489, 4.613, 14.792], [-1.35, 0.753, 14.816], [-4.54, 6.226, 14.83], [0.214, 3.337, 14.929], [-2.175, 4.619, 15.006], [-3.638, 2.166, 15.013], [0.732, 1.407, 16.157], [-5.047, 7.98, 16.377], [-4.261, 4.155, 16.288], [-0.119, 5.281, 16.4], [-1.616, 2.688, 16.381], [2.245, 3.996, 16.33], [-6.531, 5.468, 16.131], [-2.522, 6.696, 16.346], [-2.158, 4.704, 17.708], [-1.301, 0.761, 17.701], [-6.931, 7.197, 17.793], [-6.172, 3.536, 17.654], [0.32, 3.272, 17.79], [-8.494, 4.801, 17.691], [-4.582, 6.03, 17.716], [-3.714, 2.157, 17.697], [2.358, 4.0, 19.16], [-6.601, 5.285, 19.32], [-2.564, 6.775, 19.003], [-1.741, 2.734, 19.132], [-0.113, 5.316, 19.027], [0.664, 1.343, 19.342], [-4.896, 8.058, 19.041], [-4.223, 4.091, 19.101]]}}], "notes_on_the_results": {"notes": ["in its cell the two crystals have mixed, so the interface isn't abrupt: the barrier there is that of the mixed layer found, and not of the contact's own crystal and face, and the interface energy includes the heat of that reaction, as far as this thin cell and short search let it go", "the search could add or remove atoms at the chemical potentials given, as if from a reservoir, and the interface energy includes what that gained; had the two crystals been their only source, with pure elements left over, the same cells would give 1.78 J/m², or less if those elements reacted in turn"]}, "run_times": ["structure search with the learned potential PET-MAD (197 atoms): 869 s on 16 vCPUs (Intel Xeon).", "r²SCAN relaxation in our DFT code (197 atoms): 387 s on 16 vCPUs (AMD EPYC).", "r²SCAN single point in our DFT code (197 atoms): 2,648 s on 16 vCPUs (Intel Xeon)."]}